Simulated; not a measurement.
{"formula": "BaAl2Ge2", "space_group": "I4/mmm", "property": "electric field gradients and quadrupole couplings", "method": {"name": "r²SCAN", "program": "dft", "known_error": "In our tests on 74 crystals, 83 quadrupole couplings of various elements lay typically 10% from the measured ones, and within 25% four times in five, though small ones can be far off."}, "notes": ["The gradients are for atoms at rest. Vzz is the tensor's principal value of largest size. A coupling is the size of eQVzz/h, for the isotope's tabulated quadrupole moment Q (Stone, IAEA, INDC(NDS)-0833, 2021).", "The remaining notes are on the crystal's structure and ground state.", "A real form can lie above another if it is made at high pressure or temperature. DFT can also misrank two forms, as r²SCAN puts rutile above anatase, and hcp Co above bcc."], "caution": "Some of these results are doubtful; see the notes after them.", "values": {"sites": {"Ba": {"Vzz_1e21_V_per_m2": -1.72, "asymmetry": 0.0, "isotope": "137Ba", "quadrupole_coupling_size_MHz": 9.82, "highest_NQR_line_MHz": 4.91}, "Al": {"Vzz_1e21_V_per_m2": 0.03}, "Ge": {"Vzz_1e21_V_per_m2": -0.02}}}, "structure": {"cell": {"a": 4.146, "c": 13.839}, "sites": [["Ba", "2a", 0, 0, 0], ["Al", "4d", 0, 0.5, 0.25], ["Ge", "4e", 0, 0, 0.3615]], "relaxed_in": "r²SCAN", "starting_structure": "a measured one from the Crystallography Open Database"}, "ground_state": {"method": "r²SCAN", "program": "dft", "energy_above_hull_meV_per_atom": 11, "magnetic_order": "none"}, "notes_on_the_results": {"notes": ["By Löwdin's projections, Al's p orbital along the axis of Vzz holds 0.65 electrons, and the two across it 0.62 each on average. These counts move charge from anions to cations, so they compare only between sites with like neighbours, and to about 0.03 electron. In our tests an imbalance of under 0.2 electron followed the gradient poorly.", "At Ba and Ge, a coarser mesh of k-points may change the gradient by up to a quarter, or by 0.04 × 10²¹ V/m² where it is small.", "At Al the asymmetry comes out as 0.00, with Vzz along c, and 27Al's coupling and highest NQR line as 0.122 and 0.037 MHz. Only Vzz is given as a value, and it shows only that the gradient is near zero, since in a metal so small a one may be mostly the k-mesh's noise.", "At Ge the asymmetry comes out as 0.00, and 73Ge's coupling and highest NQR line as 0.095 and 0.016 MHz. Only Vzz is given as a value, and it shows only that the gradient is near zero, since in a metal so small a one may be mostly the k-mesh's noise.", "The remaining notes are on the crystal's structure and ground state.", "The crystal lies 11 meV per atom above another structure of this formula, a measured one (COD 1532737) in space group Pnma."]}, "run_times": {"this_property": ["r²SCAN single point with electric field gradients, 2 runs (5 atoms): 12 s (1,728 k-points) and 19 s (3,200 k-points) on 4 vCPUs (AMD EPYC).", "r²SCAN single point (5 atoms, 800 k-points): 8 s on 4 vCPUs (AMD EPYC).", "Together these used 2.6 vCPU-minutes."]}}